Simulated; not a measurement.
{"formula": "Mg2NiAu", "space_group": "P4/mmm", "property": "relaxed structure and formation energy", "method": {"name": "r²SCAN", "program": "our DFT code", "known_error": "On alloys and other crystals with few anions or none in our tests, it missed measured formation enthalpies by 0.05 eV per atom and volumes by 1.5% on average. Its competing phases and elements may have used any of our builds. Put on one zero, their energies agreed within 0.13 meV per atom in nine of ten, but about one magnetic run in fifty ended in another state."}, "notes": ["A learned potential took the relaxation's first steps, and DFT finished it. No distortion of lower symmetry was looked for, except any that an order of spins or orbitals brings, so the crystal may be unstable against one.", "The values with spin–orbit coupling rest on a further run, with no atom moved. All the others leave it out. In our tests on six compounds, our DFT code and VASP differed by 0.01 eV per atom on average in the coupling's effect on the formation energy.", "The hull is built from a list of measured and predicted phases of these elements, in the same method. Most of those were relaxed by a learned potential and then loosely by DFT, which in a few left the potential's cell as it was.", "In our tests the cohesive energies of 22 transition metals missed by 0.4 eV per atom on average, and a compound carries its elements' errors in proportion.", "The states at the Fermi level are averaged over about 0.1 eV.", "The formation energy is relative to hcp Mg, ferromagnetic fcc Ni and fcc Au.", "Our list of phases has no other structure of this formula, so none was compared."], "structure": {"cell": {"a": 4.305, "c": 3.376}, "sites": [["Mg", "2e", 0, 0.5, 0.5], ["Ni", "1a", 0, 0, 0], ["Au", "1c", 0.5, 0.5, 0]], "relaxed_in": "r²SCAN", "before_relaxation": {"source": "a calculated one from the Alexandria database", "space_group": "P4/mmm", "cell": {"a": 4.372, "c": 3.379}, "sites": [["Mg", "2e", 0, 0.5, 0.5], ["Ni", "1a", 0, 0, 0], ["Au", "1c", 0.5, 0.5, 0]]}}, "values": {"formation_energy_eV_per_atom": -0.323, "energy_above_hull_meV_per_atom": 87, "cohesive_energy_eV_per_atom": 3.2, "band_gap_eV": 0.0, "states_at_fermi_level_per_eV_per_atom": 0.43, "unenhanced_sommerfeld_coefficient_mJ_per_K2_per_mol_of_atoms": 1.01, "density_g_per_cm3": 8.08, "volume_Å3_per_atom": 15.64, "magnetic_order": "none", "formation_energy_with_spin_orbit_eV_per_atom": -0.334, "band_gap_with_spin_orbit_eV": 0.0, "states_at_fermi_level_with_spin_orbit_per_eV_per_atom": 0.43, "dimensions_of_bonding": 3, "is_polar": false, "nearest_neighbours_Å": {"Mg–Au": 2.74, "Mg–Ni": 2.74}, "neighbours": {"Mg": "4 Ni at 2.74 Å, 4 Au at 2.74 Å and 4 Mg at 3.04 Å", "Ni": "8 Mg at 2.74 Å and 4 Au at 3.04 Å", "Au": "8 Mg at 2.74 Å and 4 Ni at 3.04 Å"}, "shortest_distances_of_other_pairs_Å": {"Ni–Ni": 3.38, "Au–Au": 3.38}, "lowest_mixture_of_other_formulas": [{"formula": "Mg5Au3", "space_group": "I4/mcm", "share_of_atoms": 0.5, "formation_energy_eV_per_atom": -0.542, "structure_is_from": "Alexandria"}, {"formula": "MgNi2", "space_group": "P6_3/mmc", "share_of_atoms": 0.375, "formation_energy_eV_per_atom": -0.167, "structure_is_from": "the Materials Project"}, {"formula": "MgAu", "space_group": "Pm-3m", "share_of_atoms": 0.125, "formation_energy_eV_per_atom": -0.61, "structure_is_from": "the Materials Project"}], "energy_above_that_mixture_meV_per_atom": 87}, "notes_on_the_results": {"notes": ["Weak moments appear on a coarse mesh of k-points, but not on the finest."]}, "run_times": {"relaxation_and_ground_state": ["The learned potential PET-OMat, first guess at the structure, which DFT may not use (4 atoms): 9 s on 4 vCPUs (Intel Xeon).", "Our DFT code, r²SCAN single point, 10 runs: from 4 s (4 atoms, 504 k-points, light settings) to 30 s (8 atoms, 256 k-points, spin-polarised, light settings) on 4 vCPUs (Intel Xeon), summing to 2.4 min.", "Our DFT code, r²SCAN relaxation (4 atoms, 588 k-points, spin-polarised, 4 steps): 19 s on 4 vCPUs (Intel Xeon).", "Our DFT code, r²SCAN relaxation, 3 runs (4 atoms, 3,380 k-points, 6 steps): from 10 s to 23 s (spin-polarised) on 16 vCPUs (Intel Xeon), summing to 51 s.", "Our DFT code, r²SCAN single point with band energies (4 atoms, 686 k-points, bands at 312 k-points): 8 s on 4 vCPUs (Intel Xeon).", "Our DFT code, r²SCAN single point with density of states (4 atoms, 2,662 k-points): 21 s on 4 vCPUs (Intel Xeon).", "Our DFT code, r²SCAN+SOC single point with density of states (4 atoms, 2,662 k-points): 20 s on 16 vCPUs (Intel Xeon).", "Together these used 32 vCPU-minutes."]}}